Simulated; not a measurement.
{"formula": "HfNi4Zn", "space_group": "F-43m", "property": "relaxed structure and formation energy", "method": {"name": "r²SCAN", "program": "dft", "known_error": "On alloys and other crystals with few anions or none in our tests, it missed measured formation enthalpies by 0.05 eV per atom and volumes by 1.5% on average. Its competing phases and elements may have used any of our builds. Put on one zero, their energies agreed within 0.13 meV per atom in nine of ten, but about one magnetic run in fifty ended in another state."}, "notes": ["A learned potential took the relaxation's first steps, and DFT finished it. No distortion of lower symmetry was looked for, except any that an order of spins or orbitals brings, so the crystal may be unstable against one.", "The values with spin–orbit coupling rest on a further run, with no atom moved. All the others leave it out.", "The hull is built from a list of measured and predicted phases of these elements, in the same method. Most of those were relaxed by a learned potential and then loosely by DFT, which in a few left the potential's cell as it was.", "In our tests the cohesive energies of 22 transition metals missed by 0.4 eV per atom on average, and a compound carries its elements' errors in proportion.", "The states at the Fermi level are averaged over about 0.1 eV.", "The formation energy is relative to hcp Hf, ferromagnetic fcc Ni and hcp Zn.", "Our list of phases has no other structure of this formula, so none was compared."], "values": {"formation_energy_eV_per_atom": -0.398, "energy_above_hull_meV_per_atom": 21, "cohesive_energy_eV_per_atom": 4.81, "band_gap_eV": 0.0, "states_at_fermi_level_per_eV_per_atom": 0.69, "unenhanced_sommerfeld_coefficient_mJ_per_K2_per_mol_of_atoms": 1.63, "density_g_per_cm3": 10.64, "volume_Å3_per_atom": 12.45, "magnetic_order": "none", "formation_energy_with_spin_orbit_eV_per_atom": -0.399, "band_gap_with_spin_orbit_eV": 0.0, "states_at_fermi_level_with_spin_orbit_per_eV_per_atom": 0.69, "dimensions_of_bonding": 3, "is_polar": false, "nearest_neighbours_Å": {"Ni–Ni": 2.35, "Hf–Ni": 2.77, "Ni–Zn": 2.77}, "neighbours": {"Hf": "12 Ni at 2.77 Å and 4 Zn at 2.89 Å", "Ni": "6 Ni (3 at 2.35 and 3 at 2.38 Å), 3 Zn at 2.77 Å and 3 Hf at 2.77 Å [icosahedron]", "Zn": "12 Ni at 2.77 Å and 4 Hf at 2.89 Å"}, "lowest_mixture_of_other_formulas": [{"formula": "HfNi3", "space_group": "P6_3/mmc", "share_of_atoms": 0.667, "formation_energy_eV_per_atom": -0.501}, {"formula": "NiZn", "space_group": "P4/mmm", "share_of_atoms": 0.333, "formation_energy_eV_per_atom": -0.254, "structure_is_from": "the Materials Project"}], "energy_above_that_mixture_meV_per_atom": 21}, "structure": {"cell": {"a": 6.685}, "sites": [["Hf", "4a", 0, 0, 0], ["Ni", "16e", 0.6242, 0.6242, 0.6242], ["Zn", "4c", 0.25, 0.25, 0.25]], "relaxed_in": "r²SCAN", "before_relaxation": {"source": "a calculated one from the Alexandria database", "space_group": "F-43m", "cell": {"a": 6.757}, "sites": [["Hf", "4a", 0, 0, 0], ["Ni", "16e", 0.6243, 0.6243, 0.6243], ["Zn", "4c", 0.25, 0.25, 0.25]]}}, "notes_on_the_results": {"notes": ["The relaxed crystal is itself among the listed phases, one built by analogy with a form of ZrNi₄Zn.", "No lower state came from starting with parallel or opposed spins."]}, "run_times": {"relaxation_and_ground_state": ["The learned potential PET-OMat, first guess at the structure, which DFT may not use (6 atoms): 10 s on 4 vCPUs (AMD EPYC).", "r²SCAN single point, 12 runs: from 4 s (6 atoms, 432 k-points, spin-polarised, light settings) to 28 s (12 atoms, 216 k-points, spin-polarised, light settings) on 4 vCPUs (AMD EPYC), summing to 2.6 min.", "r²SCAN relaxation (6 atoms, 8×8×8 k-mesh, 5 steps): 13 s on 4 vCPUs (AMD EPYC).", "r²SCAN single point with band energies (6 atoms, 9×9×9 k-mesh, bands at 108 k-points): 13 s on 4 vCPUs (AMD EPYC).", "r²SCAN single point with density of states (6 atoms, 6×6×6 k-mesh, 12×12×12 k-mesh for the density of states): 8 s on 4 vCPUs (AMD EPYC).", "r²SCAN+SOC single point with density of states (6 atoms, 6×6×6 k-mesh, 12×12×12 k-mesh for the density of states): 13 s on 16 vCPUs (AMD EPYC).", "Together these used 17 vCPU-minutes."]}}